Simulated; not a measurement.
{"formula": "MnZr2Se4", "space_group": "C2/m", "property": "plasma frequency and Fermi velocity", "method": {"name": "r²SCAN", "program": "The DFT code and BoltzTraP2 26.3.1", "known_error": "In our tests on 28 metals, its plasma frequencies missed the measured ones by 13% in the median and were mostly too high, most of all in the magnets Fe and FeSn, at 1.7 and 2.6 times the measured."}, "notes": ["BoltzTraP2 interpolated the bands from 514 irreducible k-points. The sums over the Fermi surface are at 300 K, without spin–orbit coupling. The plasma frequency is Drude's, unscreened. All electrons are taken to have one mean free path λ, which isn't calculated. Correlations that make electrons heavier are left out.", "These are the figures of the magnetic order that is given, and can change much with that order.", "The remaining notes are on the crystal's structure and ground state.", "Without a U, r²SCAN can turn an insulating sulfide or selenide with moments into a metal, as r²SCAN did GaV₄S₈ in our tests, though most such metals had no gap in HSE06 either.", "r²SCAN can give a metal moments that are too large, or that the real one lacks, and can choose the wrong order."], "values": {"plasma_frequency_eV": 2.39, "rms_fermi_velocity_1e5_m_per_s": 4.05, "resistivity_times_mean_free_path_1e-16_ohm_m2": 36.9, "lowest_plasma_frequency_eV": 1.55, "highest_plasma_frequency_eV": 3.02, "resistivity_times_mean_free_path_along_best_axis_1e-16_ohm_m2": 22.9, "resistivity_times_mean_free_path_along_worst_axis_1e-16_ohm_m2": 79.3}, "structure": {"cell": {"a": 14.277, "b": 3.759, "c": 6.527, "beta": 117}, "sites": [["Mn", "2a", 0, 0, 0], ["Zr", "4i", 0.2517, 0, 0.2373], ["Se", "4i", 0.1175, 0, 0.7833], ["Se", "4i", 0.3765, 0, 0.7083]], "relaxed_in": "r²SCAN", "starting_structure": "a calculated one from the Alexandria database"}, "ground_state": {"method": "r²SCAN", "program": "dft", "energy_above_hull_meV_per_atom": 11, "magnetic_order": "antiferromagnetic"}, "notes_on_the_results": {"notes": ["The plasma frequency is 3.02 eV along b, 2.36 at 5° from c and 1.55 at 5° from the normal to the bc plane, with a root mean square of 2.39. On their own k-mesh, these sums have 0.30 states per eV and atom at the Fermi level.", "The resistivity times λ is 22.9 × 10⁻¹⁶ Ω m² along b, 39.8 at 10° from c and 79.3 at 10° from the normal to the bc plane, with a harmonic mean of 36.9."]}, "run_times": {"this_property": ["r²SCAN single point with band energies, 5 runs (14 atoms, 384 k-points, spin-polarised): from 43 s (bands at 74 k-points) to 2.3 min (bands at 514 k-points) on 16 vCPUs (AMD EPYC), summing to 7.2 min.", "BoltzTraP2, band interpolation and Boltzmann transport, 3 runs (14 atoms, 10 bands): from 3 s (74 irreducible k-points) to 4 s (514 irreducible k-points) on 4 vCPUs (AMD EPYC), summing to 10 s.", "Together these used 1.9 vCPU-hours."]}}